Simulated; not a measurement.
{"series": "abstraction by a radical, as the face changes (reaction: H(g) + F* → HF(g); crystal: Si; cover of the other sites: F; at a surface Si atom)", "what_changes": "the face", "about": "These values are gathered from the members' own records, and the series may have further members that aren't given here. A pair of members is compared in the methods that have both. The methods disagree on it if two put it in opposite orders, each by more than any stated margin, and it's otherwise too close to tell if one is within that margin. Signs are counted likewise. A percentage is null where the mean size is within the margin. Agreement between methods doesn't show that they're right.", "quantities": [{"quantity": "the reaction energy, in eV", "methods_and_checks": [{"for": ["(001)-2×1"], "about": "Plane-wave PAW DFT on slabs in the DFT code, with no zero-point terms. A learned potential proposed the structures, r²SCAN+rVV10 converged them, and any other method is a single point on those. This sort of step missed our check against measurements. Against 3 measured activation energies for an H atom to take hydrogen from silicon or diamond, with zero-point terms added and the lowest of our mechanisms for each, r²SCAN+rVV10 was off by 0.15 eV on average (131% of their mean size), and too low in each. Most of that error is diamond's, as silicon has almost no barrier. RPBE has no dispersion term, so can put a state that dispersion binds, as it does a large adsorbed molecule, far too high. The methods' agreement is therefore also counted without it."}, {"for": ["(111)"], "about": "Plane-wave PAW DFT on slabs in the DFT code, with no zero-point terms. A learned potential proposed the structures, r²SCAN+rVV10 converged them, and any other method is a single point on those. This sort of step missed our check against measurements. Against 3 measured activation energies for an H atom to take hydrogen from silicon or diamond, with zero-point terms added and the lowest of our mechanisms for each, r²SCAN+rVV10 was off by 0.15 eV on average (131% of their mean size), and too low in each. Most of that error is diamond's, as silicon has almost no barrier. RPBE has no dispersion term, so can put a state that dispersion binds, as it does a large adsorbed molecule, far too high. The methods' agreement is therefore also counted without it. A value “on a cluster” is a hybrid's on the slab, corrected to the named method on a cluster that is cut from it, and so isn't independent of that hybrid's."}], "members": [{"member": "(001)-2×1", "r²SCAN+rVV10": -0.24, "HSE06-D3(BJ)": -0.35, "rev-vdW-DF2": -0.4, "RPBE": -0.48, "ωB97M-V": -0.16}, {"member": "(111)", "note": "Its radical was aimed by rule.", "r²SCAN+rVV10": -0.24, "CCSD(T) on a cluster": -0.3, "HSE06-D3(BJ)": -0.35, "rev-vdW-DF2": -0.39, "RPBE": -0.48, "ωB97M-V on a cluster": -0.22}], "agreement": {"margin": 0.03, "all methods but RPBE and CCSD(T) on a cluster and ωB97M-V on a cluster": {"on_each_member's_sign": {"agree": 2, "disagree": 0}, "on_each_pair's_order": {"agree": 0, "disagree": 0, "too_close_to_tell": 1}}, "all methods": {"on_each_member's_sign": {"agree": 2, "disagree": 0}, "on_each_pair's_order": {"agree": 0, "disagree": 0, "too_close_to_tell": 1}}, "HSE06-D3(BJ) against r²SCAN+rVV10": {"on_each_member's_sign": {"agree": 2, "disagree": 0}, "on_each_pair's_order": {"agree": 0, "disagree": 0, "too_close_to_tell": 1}, "mean_difference": -0.11, "mean_absolute_difference_as_percent_of_the_mean_size": 45.8, "mean_absolute_difference_in_changes_between_members_as_percent_of_their_mean_size": null}, "rev-vdW-DF2 against r²SCAN+rVV10": {"on_each_member's_sign": {"agree": 2, "disagree": 0}, "on_each_pair's_order": {"agree": 0, "disagree": 0, "too_close_to_tell": 1}, "mean_difference": -0.155, "mean_absolute_difference_as_percent_of_the_mean_size": 64.6, "mean_absolute_difference_in_changes_between_members_as_percent_of_their_mean_size": null}, "RPBE against r²SCAN+rVV10": {"on_each_member's_sign": {"agree": 2, "disagree": 0}, "on_each_pair's_order": {"agree": 0, "disagree": 0, "too_close_to_tell": 1}, "mean_difference": -0.24, "mean_absolute_difference_as_percent_of_the_mean_size": 100.0, "mean_absolute_difference_in_changes_between_members_as_percent_of_their_mean_size": null}}}]}